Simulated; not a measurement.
{"formula": "Ga5P3Se3", "space_group": "Pmm2", "property": "point defect", "of": {"defect": "Ga vacancy", "site": ["Ga", "1a", 0, 0, 0]}, "method": {"name": "HSE06 supercell at one k-point, with the atoms held where r²SCAN left them after a search in PBEsol, and corrected for its size", "program": "VASP 6.6.1, with our DFT code for the band gap and the permittivities, and pydefect 0.10.1 for the correction"}, "notes": ["At a charge of −1 or above, the vacancy's holes can bond the anions around it in many ways. So further starting structures brought those anions together, or moved one towards the empty site. The most promising new structures, if any, were also relaxed in r²SCAN, and count where it finds them clearly lower. A still lower one isn't ruled out."], "caution": "Some of these results are doubtful; see the notes after them.", "values": {"host_band_gap_eV": 1.59, "stable_charges": null, "transition_levels": [{"charges": "+1/-3", "above_valence_band_eV": null, "below_conduction_band_eV": null}]}, "structure": {"cell": {"a": 3.86, "b": 11.578, "c": 5.509}, "sites": [["Ga", "1a", 0, 0, 0], ["Ga", "2g", 0, 0.3365, 0.0084], ["Ga", "2h", 0.5, 0.1632, 0.4969], ["P", "1c", 0.5, 0, 0.7516], ["P", "2g", 0, 0.1667, 0.2493], ["Se", "1b", 0, 0.5, 0.2591], ["Se", "2h", 0.5, 0.3412, 0.7306]], "relaxed_in": "r²SCAN", "starting_structure": "a calculated one, made by putting other elements into a structure from the Materials Project or the Crystallography Open Database and relaxing it with the learned potential PET-OMat"}, "ground_state": {"method": "r²SCAN", "program": "our DFT code", "energy_above_hull_meV_per_atom": 6, "magnetic_order": "none"}, "notes_on_the_results": {"notes": ["Charges from +1 to −3 were calculated, in a supercell of 55 atoms whose images lie 9.5 Å apart. There, at one mean-value k-point, away from Γ, VASP relaxed 21 defect structures with PBEsol, and then, with r²SCAN, the best at each charge that the defect held. A relaxation stops, often at its first step in the second functional, once it is predicted to gain under 4 meV more in the first or 8 meV in the second, and that gain is counted. One that runs out of steps may have up to 50 meV left. The size correction (after Kumagai and Oba) uses a static permittivity of 10.4 to 11.9 by axis. Of three sites it is on the one that is lowest at a charge of −3, by 0.03 and 0.51 eV in PBEsol. Its other charges were started only there, and on another site its levels may differ.", "VASP then ran HSE06 on four of the defect's structures and on the perfect cell, with the atoms held. Those are the states that were stable in r²SCAN or might become so, and the hybrid hasn't tested any other charge. The valence-band top is the perfect cell's highest level, moved by r²SCAN's step from its k-point to the true top, and the gap of 1.6 eV is HSE06's by our DFT code.", "As the Fermi level rises through the gap, the defect's charge seems to go from +1 to −3. (+1/−3) isn't settled: at a charge of −2, no state was found that holds its hole, but with a calculated band mass of 0.74 free-electron masses that would be bound too tightly for a hydrogen-like model. Whatever that state's energy, the charges −1 and −3 cross 0.23 eV above the valence-band top and 1.36 eV below the conduction-band bottom. The charge of +1 may not be stable at all, since the state at a charge of −2 may lie lower.", "Counting from the valence-band top, the study from r²SCAN's energies, in the same gap, has (+1/−3) unsettled at 0.36 eV.", "At a charge of −3, its 4 nearest P (at first 2.37 Å away) move about 0.15 Å inwards. At a charge of +1, one P atom nearby moves 2.4 Å, into the empty site, and then has 3 P at 2.26 Å.", "These further numbers aren't settled. By HSE06's own states, at +1, 0, −1 and −3, (+1/−3) lies 0.46 eV above the valence-band top.", "No charge more positive than +1 was calculated, though one was stable low in the gap for most such vacancies that we took further, so a level may be missing. At a charge of +1 it has in effect become P on Ga's site beside a vacancy of P. No barrier to that change was calculated, so a plain vacancy may persist, with other levels. Only the nearest neighbours are listed, so longer bonds may be left out.", "The remaining notes are on the crystal's structure and ground state.", "At its size, the gap in r²SCAN is typically 20 to 40% too narrow, by our tests, and can be under half the real one."], "on_the_method": {"known_error": "This sort of defect wasn't checked systematically, but donors' levels deeper than 0.1 eV were 0.3 eV from measured ones on average, and anion vacancies' 0.5 eV."}}, "run_times": {"this_property": ["Our DFT code, r²SCAN single point (11 atoms, 32 k-points): 10 s on 4 vCPUs (AMD EPYC).", "Our DFT code, HSE06 single point with band energies (11 atoms, 64 k-points, bands at 4 k-points): 1.8 min on 16 vCPUs (AMD EPYC).", "Our DFT code, r²SCAN single point with band energies (11 atoms, 72 k-points, bands at 4 k-points): 13 s on 4 vCPUs (AMD EPYC).", "Our DFT code, r²SCAN DFPT Γ-point phonons, permittivity and Born charges with their ground state (11 atoms, 100 k-points, 384-point k-mesh for the density and further k-points of its own for the field's response): 87 s on 16 vCPUs (AMD EPYC).", "pydefect, finite-size charge corrections, 25 runs: 2 to 3 s each on 4 vCPUs (AMD EPYC), summing to 59 s.", "Its runs, timed or not, include those on the perfect crystal, and the semilocal search for the defect's structures."]}}